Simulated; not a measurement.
{"formula": "Rb2BaSrCl6", "space_group": "P2_1/c", "property": "orbital make-up of the electronic states", "method": {"name": "r²SCAN+rVV10, with Löwdin's projections of the states", "program": "our DFT code", "known_error": "In our tests on 61 crystals, our DFT code and VASP agreed within 0.05 eV on a centre and 1 point on a share nine times in ten, but another choice of orbitals often changes a share by 10 to 60% of itself, and typically moves a centre by 0.1 eV, or by 0.3 for an early metal's d and 0.7 for a metal's p."}, "notes": ["Our DFT code projects the states on free atoms' orbitals, made orthogonal by Löwdin's method, and our own script averages over energy, so counts and shares are approximate.", "A shell's centre is the mean energy of the middle 80% of its filled states, over all its element's atoms, and its marks are the means around their 10% and 90% points. Its count includes its share of the bonds, so a formally empty shell has one too.", "Energies are from the valence-band top, and states are counted down to −17 eV. A shell may have gaps between its marks, so its centre is a mean and needn't be a level. Weight in a distant band can pull a mark far out, and the centre too.", "The shares of the highest filled and the lowest empty state are means over any states that are degenerate with them. Those within 0.3 eV can differ, since a flatter band nearby can outweigh that state.", "The empty d shells of Ba and Sr are projected on for the shares, and not for the counts.", "The d shells of Ba and Sr are wide enough to take in part of the neighbours' states, so their weight in the filled states can be too high.", "These states are calculated without spin–orbit coupling, which would split Ba 5p and Rb 4p.", "The remaining notes are on the crystal's structure and ground state.", "The gap of a halide in r²SCAN+rVV10 is typically 25 to 35% too narrow, by our tests."], "caution": "Some of these results are doubtful; see the notes after them.", "structure": {"cell": {"a": 7.641, "b": 8.171, "c": 13.389, "beta": 124.6}, "sites": [["Rb", "4e", 0.2786, 0.0767, 0.7502], ["Ba", "2a", 0, 0, 0], ["Sr", "2d", 0.5, 0, 0.5], ["Cl", "4e", 0.1316, 0.0498, 0.2581], ["Cl", "4e", 0.2606, 0.69, 0.0629], ["Cl", "4e", 0.3843, 0.204, 0.0663]], "relaxed_in": "r²SCAN+rVV10", "starting_structure": "a calculated one from the Alexandria database"}, "values": {"filled_shells": {"Rb 4p": {"electrons_per_atom": 6.0, "centre_eV": -8.13, "lower_mark_eV": -8.2, "upper_mark_eV": -8.1}, "Ba 5p": {"electrons_per_atom": 6.0, "centre_eV": -9.98, "lower_mark_eV": -10.7, "upper_mark_eV": -9.8}, "Cl 3p": {"electrons_per_atom": 5.8, "centre_eV": -0.56, "lower_mark_eV": -1.2, "upper_mark_eV": -0.1}}, "shares_within_0.3_eV_of_the_valence_band_top_percent": {"Cl 3p": 98, "Ba 5d": 1, "the rest": 1}, "shares_within_0.3_eV_of_the_conduction_band_bottom_percent": {"Cl 3p": 2, "Ba 5d": 1, "the rest": 97}, "shares_of_the_highest_filled_state_percent": {"Cl 3p": 98, "the rest": 2}, "shares_of_the_lowest_empty_state_percent": {"the rest": 99}}, "ground_state": {"method": "r²SCAN+rVV10", "program": "our DFT code", "energy_above_hull_meV_per_atom": 56, "magnetic_order": "none"}, "notes_on_the_results": {"notes": ["The highest energy at which Rb 4p holds most of the states is −8.06 eV, and the next band begins 6.55 eV above that. The highest energy at which Ba 5p holds most of the states is −9.91 eV, and the next band begins 1.70 eV above that.", "The rest of the states lies in shells that aren't named, such as most elements' outer s, or in no orbital, as between the atoms. At the conduction-band bottom it is so large that the named shells are a poor description. Most metals' empty p shells aren't projected on, so their neighbours' counts and shares take in part of that weight."]}, "run_times": {"this_property": ["Our DFT code, r²SCAN+rVV10 single point with density of states, 2 runs (20 atoms, 36 k-points, 280-point k-mesh for the density of states): 86 to 90 s each on 16 vCPUs (Intel Xeon).", "Of these, the runs added for the analysis of the shells (methods run: r²SCAN+rVV10) used 24 vCPU-minutes.", "Of these, the runs added for the analysis of the band edges (methods run: r²SCAN+rVV10) used 23 vCPU-minutes.", "A calculation may also rest on runs that weren't added for it."]}}